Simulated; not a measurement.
{"formula": "Rb2K2CdSb2", "space_group": "R-3m", "property": "Bader charges", "method": {"name": "r²SCAN+rVV10, with Bader's analysis of the density", "program": "our DFT code", "known_error": "In our tests on over 100 crystals, our DFT code's and VASP's mean charges of an element differed by 0.01 e in the median, and by about 0.3 e at most, in perchlorates, where our DFT code's match a calculation with all the electrons."}, "notes": ["A Bader charge is not an oxidation state: in a salt it's usually smaller, and in an alloy it also counts how the atoms share the space.", "Our own script averages the atoms' charges, and gives any maximum of the density on a bond between two like atoms of a non-metal or metalloid to those atoms.", "The values leave out spin–orbit coupling.", "The remaining notes are on the crystal's structure and ground state.", "Without spin–orbit coupling, a narrow gap in r²SCAN+rVV10 of a compound of Sb, Te, Hg or Tl can be too wide as well as too narrow.", "With spin–orbit coupling a gap in r²SCAN+rVV10 is usually too narrow, so it needn't be nearer the real one than the gap without."], "values": {"mean_charges_e": {"Rb": 0.73, "K": 0.76, "Cd": -0.19, "Sb": -1.4}, "mean_basin_volumes_Å3": {"Rb": 34.6, "K": 28.2, "Cd": 46.5, "Sb": 68.9}}, "structure": {"cell": {"a": 6.085, "c": 30.519}, "sites": [["Rb", "6c", 0, 0, 0.2071], ["K", "6c", 0, 0, 0.3855], ["Cd", "3a", 0, 0, 0], ["Sb", "6c", 0, 0, 0.0867]], "relaxed_in": "r²SCAN+rVV10", "starting_structure": "a calculated one from the Open Quantum Materials Database"}, "ground_state": {"method": "r²SCAN+rVV10", "program": "our DFT code", "energy_above_hull_meV_per_atom": 22, "magnetic_order": "none"}, "notes_on_the_results": {"notes": ["The basins leave out 5% of the cell, where the density is under 0.001 electrons per bohr³."]}, "run_times": {"this_property": ["Our DFT code, r²SCAN+rVV10 single point with Bader charges (7 atoms, 108 k-points): 28 s on 4 vCPUs (Intel Xeon)."]}}